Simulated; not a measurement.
{"formula": "Rb2Bi2O5", "space_group": "P1", "property": "refractive index and optical absorption", "method": {"name": "r²SCAN by independent particles, moved to HSE06's gap, without excitons, local fields, phonons or spin–orbit coupling", "program": "dft", "known_error": "In our tests on 54 crystals with direct gaps over 1.2 eV, it missed the refractive index measured below the gap by 3% on average, while Abbe numbers were about a quarter too high, and absorption near the edge was often only half the measured."}, "notes": ["If p, d or f levels of Bi form a band edge, spin–orbit coupling mixes them, which can brighten a weak or forbidden transition, though not one that parity forbids.", "The onsets share the error of HSE06's gap. In our tests on 150 semiconductors to which it gave 1 to 4 eV, HSE06 missed the measured gap by 0.3 eV on average, and was up to about 1 eV too narrow in ionic ones.", "Coordinates of k are in the reciprocal axes of the conventional cell.", "The remaining notes are on the crystal's structure and ground state.", "The gap in r²SCAN is typically 20 to 30% too narrow, by our tests."], "caution": "Some of these results are doubtful; see the notes after them.", "values": {"refractive_index_at_long_wavelengths": 1.91, "electronic_permittivity": 3.65, "refractive_index_at_589_nm": 1.99, "refractive_index_at_589_nm_by_polarisation": {"nearly perpendicular to the ab plane": 1.91, "at 22° from b": 2.02, "at 7° from a": 2.03}, "birefringence_at_long_wavelengths": 0.103, "birefringence_at_589_nm": 0.126, "abbe_number": 14, "onset_of_direct_absorption_at_1_per_μm_eV": 3.54, "onset_above_band_gap_eV": 0.31, "onset_of_direct_absorption_at_10_per_μm_eV": 3.55, "direct_absorption_at_589_nm_per_μm": 0, "efficiency_of_an_ideal_solar_cell_0.5_μm_thick_by_direct_absorption_percent": 1.0}, "structure": {"cell": {"a": 5.882, "b": 6.257, "c": 6.439, "alpha": 67.3, "beta": 67.89, "gamma": 61.91}, "sites": [["Rb", "1a", 0, 0, 0], ["Rb", "1a", 0.2567, 0.2598, 0.2451], ["Bi", "1a", 0.421, 0.5262, 0.5961], ["Bi", "1a", 0.7583, 0.7713, 0.6997], ["O", "1a", 0.0479, 0.4684, 0.8471], ["O", "1a", 0.0899, 0.8749, 0.503], ["O", "1a", 0.4812, 0.5841, 0.8688], ["O", "1a", 0.5455, 0.0631, 0.8396], ["O", "1a", 0.6927, 0.7653, 0.413]], "relaxed_in": "r²SCAN", "starting_structure": "a calculated one from the Open Quantum Materials Database"}, "ground_state": {"method": "r²SCAN", "program": "dft", "energy_above_hull_meV_per_atom": 29, "magnetic_order": "none"}, "notes_on_the_results": {"notes": ["Every transition is moved up by 0.95 eV, which makes the least direct gap 3.54 eV, as in HSE06. The band gap in HSE06 is 3.23 eV, and without phonons nothing is absorbed between the two.", "The transition across r²SCAN's least direct gap, at a point near k = (0.06, 0.17, −0.12), is weak: its Kane energy 2|p|²/m is 0.44 eV, as a mean over polarisations. No transition at that point up to 3.0 eV higher has a mean Kane energy of 1 eV. But absorption is strong just above that gap, so the transition across the least direct gap doesn't describe the edge.", "Up to 11 eV, the mean ε₂, smoothed by 0.1 eV, has peaks of 3.2 at 3.7 eV, 2.7 at 4.5 eV, 4.6 at 7.0 eV and 3.4 at 9.3 eV.", "Spin–orbit coupling, which is left out, narrows the least direct gap by 0.08 eV, and may move the onsets by as much.", "The remaining notes are on the crystal's structure and ground state.", "Learned potentials relaxed some other structures of this formula and put them higher, and DFT didn't calculate them, so one may still be lower."]}, "run_times": {"this_property": ["HSE06 single point with band energies (9 atoms, 60 k-points, bands at 8 k-points): 29 s on 16 vCPUs (Intel Xeon).", "r²SCAN single point with independent-particle optics (9 atoms, 100 k-points, 76 bands, k·p interpolation between the k-points): 77 s on 4 vCPUs (Intel Xeon).", "r²SCAN single point with independent-particle optics (9 atoms, 100 k-points, 1 k-point for the optics, 18 empty bands): 42 s on 4 vCPUs (Intel Xeon).", "Together these used 16 vCPU-minutes."]}}